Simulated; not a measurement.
{"fragment": "cyclo[BBB]", "formula": "B3", "face": "Ru(0001)", "about": "Part of a survey of atoms and small clusters of C, B, Si and P, some with N or O, which a precursor or co-reactant might leave in the thermal atomic layer deposition of Ru on itself. The slab was cut from the crystal at rev-vdW-DF2's lattice (a = 2.711, c = 4.276 Å), and is 6.4 Å thick, with its lowest 50% of atoms held. In rev-vdW-DF2's tests of this slab with Cl, CO and an adatom, a finer k-mesh than the energies' moved an energy of adsorption by up to 0.01 eV (0.5%), a wider cell (where the site was the same) by 0.01 eV (0.6%), and more held layers by 0.07 eV (3.3%), where the percentages are of those energies' mean size.", "method": "Plane-wave PAW DFT. rev-vdW-DF2 made the structures and vibrations, from starts that learned potentials proposed, and r²SCAN+rVV10, optB88-vdW and RPBE are single points on those structures. optB88-vdW is close kin to rev-vdW-DF2, so their agreement shows little, and RPBE has no dispersion, so it binds large fragments too weakly. A star marks what is adsorbed. Each fragment is alone in its cell on a clean face, where a film that grows is crowded and rough. Energies are electronic, with no zero-point energy unless they say so. The slab is Ru64, with its lowest 32 atoms held, in a cell of 1.02 nm² by 20 Å, with a dipole correction. Its k-mesh is 2×2 shifted for structures and 3×3 shifted for energies, which are extrapolated from a Gaussian smearing of 0.2 eV. Each energy had a search for lower electronic states. rev-vdW-DF2's also tested for a magnet, and the other methods have spin only where it found one. Free molecules and solids were relaxed in rev-vdW-DF2 too, in cells and meshes of their own, and each method has one cutoff for them and the slab. Atoms count as bonded within 1.22 times the sum of their covalent radii plus 0.1 Å, and hollows of different stacking aren't told apart. Wavenumbers are with the slab held still, so by the reduced mass the stretch of a bond to one of its atoms is too low, by up to about half where that atom is much the lighter.", "search": "The learned potential PET-MAD relaxed 112 starts, which were made by docking it at random sites. It then tried 64 changes to the lowest. Another learned potential relaxed 144 more starts. DFT relaxed 3 of the proposed structures.", "known_errors": ["Against 9 binding energies of H, O and small molecules on Ru, Rh and Ir, derived from measurements, the mean absolute error was 0.33 eV (29% of the mean size) in rev-vdW-DF2, 0.49 (43%) in r²SCAN+rVV10, 0.33 (29%) in optB88-vdW and 0.29 (25%) in RPBE. In rev-vdW-DF2, all of them were too strong. RPBE's error is mostly that of NH₃ and two alkanes, which it binds too weakly or not at all. In rev-vdW-DF2, 7 differences between them of over 0.2 eV (0.61 on average) were 25% off, and 100% had the right sign. So rev-vdW-DF2 missed our pass mark (0.2 eV and 25%, with differences under 50% off and 85% right in sign). Trends between faces are barely tested. No measured case had a halogen, a precursor or a large ligand, or was on Mo or a compound.", "No measured case had B, Si, P, a bare cluster or a C–C scission, and the error in an energy of formation grows with each atom.", "A random 75 early fragments were searched again, about three times as hard and from another seed. In rev-vdW-DF2 that found a state over 0.1 eV lower (3% of a mean formation energy) in 6 of them, by at most 0.8 eV. The larger ones among them had had about 50 to 65 starts on PET-MAD, where later ones have 112."], "first_starts_that_became_something_else_on_PET-MAD": {"BBB*": 90}, "formation_energy_eV": {"reaction": "3 BH3(g) → cyclo[BBB]* + 4.5 H2(g)", "rev-vdW-DF2": -3.15, "r²SCAN+rVV10": -3.38, "optB88-vdW": -2.64, "RPBE": -2.35, "range": "1.03 eV, 36% of their mean size (0.74 eV without RPBE)", "signs": "agree"}, "formation_energy_per_atom_eV": {"rev-vdW-DF2": -1.05, "r²SCAN+rVV10": -1.13, "optB88-vdW": -0.88, "RPBE": -0.78}, "in_rev-vdW-DF2": {"bonded": "B to 3 Ru (×3)", "bonds_to_the_slab_Å": {"B1–Ru(s)": [2.07, 2.08, 2.54], "B2–Ru(s)": [2.08, 2.08, 2.46], "B3–Ru(s)": [2.07, 2.08, 2.54]}, "own_bonds_Å": {"B1–B2": 1.74, "B1–B3": 1.72, "B2–B3": 1.74}, "bader_charge_e": -0.24, "bader_charges_e": {"B1": -0.09, "B2": -0.07, "B3": -0.08}, "work_function_eV": {"clean": 5.3, "with_it": 5.27}, "d_band_centre_of_the_bonded_atoms_when_clean_eV": -1.46, "largest_move_of_a_slab_atom_Å": 0.2, "wavenumbers_cm-1": "246 250 441 492 526 526 665 686 778", "structure_Å": "B1 0.00 0.00 1.47; B2 -1.74 0.01 1.46; B3 -0.86 -1.49 1.47; Ru(s) 1.84 1.04 0.07; Ru(s) 0.66 -1.37 0.06; Ru(s) -0.83 1.25 0.05; Ru(s) -2.36 -1.40 0.05; Ru(s) -3.50 1.03 0.08; Ru(s) -0.84 -3.60 0.07"}, "doubts": ["Some of these results are doubtful; see the notes after them."], "notes_on_the_results": {"doubts": ["In DFT 1 of its 3 starts didn't stay whole, and the lowest of those became BBB*, so this minimum may be a high and short-lived one, whose energy is no guide to how strongly the face binds it."]}, "run_times": ["a search for a fragment's poses with the learned potential PET-MAD (67 atoms): 725 s on 16 vCPUs (Intel Xeon).", "relaxations with a learned potential, and not DFT (67 atoms): 13 s on one shared H100.", "rev-vdW-DF2 relaxation of a slab, 4 runs (64 to 67 atoms): 29 to 136 s each on 16 vCPUs (AMD EPYC, Intel Xeon).", "rev-vdW-DF2 single point on a slab, with a search for lower electronic states, 3 runs (64 to 67 atoms): 18 to 281 s each on 16 vCPUs (AMD EPYC, Intel Xeon).", "r²SCAN+rVV10 single point on a slab, with a search for lower electronic states, 2 runs (64 to 67 atoms): 89 to 224 s each on 16 vCPUs (AMD EPYC, Intel Xeon).", "optB88-vdW single point on a slab, with a search for lower electronic states, 2 runs (64 to 67 atoms): 27 to 39 s each on 16 vCPUs (AMD EPYC).", "RPBE single point on a slab, with a search for lower electronic states, 2 runs (64 to 67 atoms): 27 to 39 s each on 16 vCPUs (AMD EPYC, Intel Xeon).", "rev-vdW-DF2 force constants of an adsorbate by finite differences in the DFT code (67 atoms): 618 s on 16 vCPUs (Intel Xeon)."]}